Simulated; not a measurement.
{"formula": "Rb2MgZnP2", "space_group": "Ibam", "property": "spin–orbit splittings at the band edges", "method": {"name": "r²SCAN with spin–orbit coupling", "program": "dft", "known_error": "In our tests on 11 semiconductors with no atom heavier than tellurium, r²SCAN's split-off energies were typically 5% under the measured ones (in Carrier and Wei, arXiv:cond-mat/0403409), while its gaps are usually too narrow, and its spin splittings have had only one test against measurement (Sakano et al., arXiv:1205.3005)."}, "notes": ["The bands, and so the gap, were made self-consistent with spin–orbit coupling, with no atom moved.", "The crystal has an inversion, which with time reversal keeps every level twofold, so no band's spins are split.", "Coordinates of k are in the reciprocal axes of the conventional cell.", "The remaining notes are on the crystal's structure and ground state.", "The gap in r²SCAN+rVV10 is typically 20 to 30% too narrow, by our tests."], "values": {"r²SCAN_gap_without_the_coupling_eV": 1.41, "r²SCAN_gap_with_the_coupling_eV": 1.4, "valence_top_at": "zone-boundary point k = (0, 1, 0)", "conduction_bottom_at": "Γ", "valence_spin_splitting_meV": 0, "valence_spin_splitting_coefficient_α_eV_Å": 0, "conduction_spin_splitting_meV": 0, "conduction_spin_splitting_coefficient_α_eV_Å": 0}, "structure": {"cell": {"a": 6.13, "b": 15.796, "c": 6.173}, "sites": [["Rb", "8j", 0.2449, 0.322, 0], ["Mg", "4a", 0, 0, 0.25], ["Zn", "4b", 0.5, 0, 0.25], ["P", "8j", 0.2393, 0.5865, 0]], "relaxed_in": "r²SCAN+rVV10", "starting_structure": "a calculated one from the Alexandria database"}, "ground_state": {"method": "r²SCAN+rVV10", "program": "dft", "energy_above_hull_meV_per_atom": 25, "magnetic_order": "none"}, "notes_on_the_results": {"notes": ["Without the coupling, neither edge is a threefold level that lies clear of the other bands, so no split-off energy is given."]}, "run_times": {"this_property": ["r²SCAN single point, 2 runs (12 atoms): 5 s (32 k-points) and 23 s (144 k-points) on 4 vCPUs.", "r²SCAN single point with band energies, 4 runs (12 atoms, 32 k-points): from 6 s (bands at 10 k-points) to 18 s (bands at 60 k-points) on 4 vCPUs, summing to 40 s.", "r²SCAN+SOC single point with band energies (12 atoms, 32 k-points, with a search for the band edges over many further k-points): 16 s on 16 vCPUs (AMD EPYC).", "Together these used 8.8 vCPU-minutes."]}}